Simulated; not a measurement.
{"formula": "Y3O4Cl", "space_group": "Cmcm", "property": "refractive index and optical absorption", "method": {"name": "r²SCAN by independent particles, moved to HSE06's gap, without excitons, local fields, phonons or spin–orbit coupling", "program": "dft", "known_error": "In our tests on 54 crystals with direct gaps over 1.2 eV, it missed the refractive index measured below the gap by 3% on average, while Abbe numbers were about a quarter too high, and absorption near the edge was often only half the measured."}, "notes": ["The remaining notes are on the crystal's structure and ground state.", "The gap in r²SCAN is typically 20 to 30% too narrow, by our tests."], "structure": {"cell": {"a": 4.025, "b": 11.62, "c": 11.602}, "sites": [["Y", "4c", 0, 0.3763, 0.25], ["Y", "8f", 0, 0.3204, 0.6013], ["O", "4c", 0, 0.5611, 0.25], ["O", "4c", 0, 0.8022, 0.25], ["O", "8f", 0, 0.267, 0.0886], ["Cl", "4a", 0, 0, 0]], "relaxed_in": "r²SCAN", "starting_structure": "a calculated one from the Materials Cloud three-dimensional crystals database, as copied in the data set Massive Atomic Diversity"}, "values": {"refractive_index_at_long_wavelengths": 1.86, "electronic_permittivity": 3.47, "refractive_index_at_589_nm": 1.89, "refractive_index_at_589_nm_by_polarisation": {"along a": 1.89, "along b": 1.88, "along c": 1.9}, "birefringence_at_long_wavelengths": 0.013, "birefringence_at_589_nm": 0.015, "abbe_number": 45, "onset_of_direct_absorption_at_1_per_μm_eV": 6.15, "onset_above_band_gap_eV": 0.45, "onset_of_direct_absorption_at_10_per_μm_eV": 6.93, "direct_absorption_at_589_nm_per_μm": 0, "efficiency_of_an_ideal_solar_cell_0.5_μm_thick_by_direct_absorption_percent": 0.0}, "ground_state": {"method": "r²SCAN", "program": "dft", "energy_above_hull_meV_per_atom": 13, "magnetic_order": "none"}, "notes_on_the_results": {"notes": ["Every transition is moved up by 0.86 eV, which makes the least direct gap 5.70 eV, as in HSE06. That is also its band gap.", "The transition across r²SCAN's least direct gap, at Γ, is weak: its Kane energy 2|p|²/m is 0.03 eV, as a mean over polarisations (0.09 along a, 0.00 along b and 0.00 along c). The first transition at that point whose mean Kane energy is 1 eV or more lies 0.39 eV higher.", "Direct absorption that is under 1 per μm, but can still matter in a thick piece, begins at the least direct gap of 5.70 eV.", "Some polarisation reaches 1 per μm at 6.10 eV, and at 6.42 eV all of them do, a spread of 0.31 eV. By axis, it is first reached at 6.37 eV along a, 6.42 eV along b and 6.10 eV along c.", "Up to 13 eV, the mean ε₂, smoothed, has a peak of 6.4 at 9.5 eV.", "The onsets share the error of HSE06's gap. In our tests on crystals other than halides to which it gave 4 to 6 eV, HSE06 missed 14 measured band gaps by 0.4 eV on average, nearly always too narrow, and 28 edges of absorption by as much, either way."]}, "run_times": {"this_property": ["HSE06 single point with band energies (16 atoms, 24 k-points, bands at 3 k-points): 24 s on 16 vCPUs (AMD EPYC).", "r²SCAN single point with independent-particle optics, 2 runs (16 atoms, 80 k-points): 22 s (1 k-point for the optics, 64 empty bands) and 10 min (85 empty bands) on 4 vCPUs.", "Together these used 49 vCPU-minutes."]}}